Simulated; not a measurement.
{"formula": "Ba5Cu2S6", "space_group": "Pbam", "property": "effective masses", "method": {"name": "r²SCAN+rVV10 without spin–orbit coupling or phonons, as the bare bands' conductivity masses, averaged over each edge's carriers at 300 K", "program": "The DFT code and BoltzTraP2 26.3.1"}, "notes": ["A carrier's mass is the harmonic mean over directions.", "The distance to the next band is the least at one k-point, among the states within 0.1 eV of the edge.", "The remaining notes are on the crystal's structure and ground state.", "r²SCAN+rVV10 puts Cu's and Ag's filled d levels too high, so such a compound's gap is typically 0.6 to 1.1 eV too narrow, and can close."], "caution": "Some of these results are doubtful; see the notes after them.", "values": {"electron_mass_mₑ": 0.48, "electron_masses_by_direction_mₑ": {"along c": 0.28, "along a": 0.68, "along b": 0.77}, "electron_density_of_states_mass_mₑ": 0.51, "effective_density_of_conduction_states_at_300_K_per_cm3": 9.2e+18, "conduction_bottom_at": "Γ", "distance_to_the_next_conduction_band_eV": 0.2, "hole_mass_mₑ": 2.5, "hole_masses_by_direction_mₑ": {"along c": 1.7, "along a": 2.4, "along b": 5.2}, "hole_density_of_states_mass_mₑ": 2.7, "effective_density_of_valence_states_at_300_K_per_cm3": 1.1e+20, "valence_top_at": "Γ", "distance_to_the_next_valence_band_eV": 0.0}, "structure": {"cell": {"a": 12.394, "b": 14.407, "c": 4.12}, "sites": [["Ba", "2a", 0, 0, 0], ["Ba", "4g", 0.1384, 0.4494, 0], ["Ba", "4g", 0.151, 0.7459, 0], ["Cu", "4h", 0.0671, 0.2595, 0.5], ["S", "4g", 0.1059, 0.2053, 0], ["S", "4h", 0.0512, 0.6124, 0.5], ["S", "4h", 0.1719, 0.9149, 0.5]], "relaxed_in": "r²SCAN+rVV10", "starting_structure": "a calculated one from the Alexandria database"}, "ground_state": {"method": "r²SCAN+rVV10", "program": "dft", "energy_above_hull_meV_per_atom": 106, "magnetic_order": "none"}, "notes_on_the_results": {"notes": ["The gap of these bands, 1.11 eV, is well under HSE06's with spin–orbit coupling, 1.96, so a light band's mass is probably too light."], "on_the_method": {"known_error": "These bands' gap is far from HSE06's, which our tests don't cover, and a light band's mass can then be off by a factor of two or more."}}, "run_times": {"this_property": ["r²SCAN+rVV10 single point with band energies, 6 runs (26 atoms, 12 k-points): from 14 s (bands at 24 k-points) to 3.2 min (bands at 320 k-points) on 16 vCPUs, summing to 7.4 min.", "BoltzTraP2, band interpolation and Boltzmann transport (26 atoms, 10 bands, 364 irreducible k-points): 7 s on 4 vCPUs (AMD EPYC).", "Together these used 2.0 vCPU-hours."]}}